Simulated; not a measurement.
{"formula": "Mg4ZnGa5", "space_group": "P4/mmm", "property": "electric field gradients and quadrupole couplings", "method": {"name": "r²SCAN", "program": "dft", "known_error": "In our tests on 74 crystals, 83 quadrupole couplings of various elements lay typically 10% from the measured ones, and within 25% four times in five, though small ones can be far off."}, "notes": ["The gradients are for atoms at rest. Vzz is the tensor's principal value of largest size. A coupling is the size of eQVzz/h, for the isotope's tabulated quadrupole moment Q (Stone, IAEA, INDC(NDS)-0833, 2021). A site's number counts its element's sites in the structure's order."], "caution": "Some of these results are doubtful; see the notes after them.", "structure": {"cell": {"a": 3.426, "c": 15.553}, "sites": [["Mg", "2g", 0, 0, 0.1893], ["Mg", "2g", 0, 0, 0.3968], ["Zn", "1a", 0, 0, 0], ["Ga", "1d", 0.5, 0.5, 0.5], ["Ga", "2h", 0.5, 0.5, 0.0864], ["Ga", "2h", 0.5, 0.5, 0.2937]], "relaxed_in": "r²SCAN", "starting_structure": "a calculated one from the Alexandria database"}, "values": {"sites": {"Mg1": {"Vzz_1e21_V_per_m2": -0.41, "asymmetry": 0.0, "isotope": "25Mg", "quadrupole_coupling_size_MHz": 1.99, "highest_NQR_line_MHz": 0.596}, "Mg2": {"Vzz_1e21_V_per_m2": -0.13, "asymmetry": 0.0, "isotope": "25Mg", "quadrupole_coupling_size_MHz": 0.629, "highest_NQR_line_MHz": 0.189}, "Zn": {"Vzz_1e21_V_per_m2": -1.9, "asymmetry": 0.0, "isotope": "67Zn", "quadrupole_coupling_size_MHz": 5.61, "highest_NQR_line_MHz": 1.68}, "Ga1": {"Vzz_1e21_V_per_m2": -0.33, "asymmetry": 0.0, "Vzz_axis": "along c (towards a neighbouring Ga)", "isotope": "69Ga", "quadrupole_coupling_size_MHz": 1.38, "highest_NQR_line_MHz": 0.691}, "Ga2": {"Vzz_1e21_V_per_m2": -2.68, "asymmetry": 0.0, "Vzz_axis": "along c (towards a neighbouring Ga)", "isotope": "69Ga", "quadrupole_coupling_size_MHz": 11.1, "highest_NQR_line_MHz": 5.55}, "Ga3": {"Vzz_1e21_V_per_m2": 1.05, "asymmetry": 0.0, "Vzz_axis": "along c (towards a neighbouring Ga)", "isotope": "69Ga", "quadrupole_coupling_size_MHz": 4.32, "highest_NQR_line_MHz": 2.16}}}, "ground_state": {"method": "r²SCAN", "program": "dft", "energy_above_hull_meV_per_atom": 99, "magnetic_order": "none"}, "notes_on_the_results": {"notes": ["At Ga1, a coarser mesh of k-points changes the gradient by 24%.", "At Ga3, a coarser mesh of k-points changes the gradient by 8%.", "By Löwdin's projections, Ga1's p orbital along the axis of Vzz holds 0.91 electrons, and the two across it 0.94 each on average; Ga2's p orbital along the axis of Vzz holds 0.89 electrons, and the two across it 0.90 each on average; Ga3's p orbital along the axis of Vzz holds 0.88 electrons, and the two across it 0.94 each on average. These counts move charge from anions to cations, so they compare only between sites with like neighbours, and to about 0.03 electron. In our tests an imbalance of under 0.2 electron followed the gradient poorly.", "At Mg1, Mg2 and Zn, a coarser mesh of k-points may change the gradient by up to a quarter, or by 0.04 × 10²¹ V/m² where it is small.", "The remaining notes are on the crystal's structure and ground state.", "Started from a learned potential's guess instead, DFT relaxes the crystal into another form, with space group P4/mmm and 17.88 Å³ per atom, which is 10 meV per atom lower, and which the energy above the hull doesn't count."]}, "run_times": {"this_property": ["r²SCAN single point with electric field gradients (10 atoms, 2,166 k-points): 15 s on 16 vCPUs (AMD EPYC).", "r²SCAN single point with electric field gradients (10 atoms, 1,014 k-points): 29 s on 4 vCPUs (AMD EPYC).", "r²SCAN single point (10 atoms, 484 k-points): 19 s on 4 vCPUs (AMD EPYC).", "Together these used 7.2 vCPU-minutes."]}}